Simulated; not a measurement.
{"formula": "ScPd6In8", "space_group": "R-3", "property": "plasma frequency and Fermi velocity", "method": {"name": "r²SCAN", "program": "The DFT code and BoltzTraP2 26.3.1", "known_error": "In our tests on 28 metals, its plasma frequencies missed the measured ones by 13% in the median and were mostly too high, most of all in the magnets Fe and FeSn, at 1.7 and 2.6 times the measured."}, "notes": ["BoltzTraP2 interpolated the bands from 980 irreducible k-points. The sums over the Fermi surface are at 300 K, without spin–orbit coupling. The plasma frequency is Drude's, unscreened. All electrons are taken to have one mean free path λ, which isn't calculated. Correlations that make electrons heavier are left out."], "structure": {"cell": {"a": 7.914, "c": 16.581}, "sites": [["Sc", "3a", 0, 0, 0], ["Pd", "18f", 0.0001, 0.3324, 0.9506], ["In", "6c", 0, 0, 0.3328], ["In", "18f", 0.0028, 0.327, 0.1187]], "relaxed_in": "r²SCAN", "starting_structure": "a calculated one from the Alexandria database"}, "values": {"plasma_frequency_eV": 4.04, "rms_fermi_velocity_1e5_m_per_s": 6.77, "resistivity_times_mean_free_path_1e-16_ohm_m2": 21.7, "lowest_plasma_frequency_eV": 3.99, "highest_plasma_frequency_eV": 4.07, "resistivity_times_mean_free_path_along_best_axis_1e-16_ohm_m2": 20.9, "resistivity_times_mean_free_path_along_worst_axis_1e-16_ohm_m2": 22.2}, "ground_state": {"method": "r²SCAN", "program": "dft", "energy_above_hull_meV_per_atom": 5, "magnetic_order": "none"}, "notes_on_the_results": {"notes": ["The plasma frequency is 4.07 eV in the ab plane and 3.99 along c, with a root mean square of 4.04. On their own k-mesh, these sums have 0.27 states per eV and atom at the Fermi level.", "The resistivity times λ is 22.2 × 10⁻¹⁶ Ω m² in the ab plane and 20.9 along c, with a harmonic mean of 21.7."]}, "run_times": {"this_property": ["r²SCAN single point with band energies, 7 runs (15 atoms, 162 k-points): from 16 s (bands at 125 k-points) to 65 s (bands at 980 k-points) on 16 vCPUs, summing to 4.5 min.", "BoltzTraP2, band interpolation and Boltzmann transport, 4 runs (15 atoms, 5 bands): from 5 s (125 irreducible k-points) to 11 s (980 irreducible k-points) on 4 vCPUs, summing to 32 s.", "Together these used 75 vCPU-minutes."]}}